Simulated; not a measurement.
{"formula": "C16H13ClO3", "space_group": "P-1", "property": "Bader charges", "method": {"name": "r²SCAN+rVV10, with Bader's analysis of the density", "program": "our DFT code", "known_error": "In our tests on over 100 crystals, our DFT code's and VASP's mean charges of an element differed by 0.01 e in the median, and by about 0.3 e at most, in perchlorates, where our DFT code's match a calculation with all the electrons."}, "notes": ["Sites are numbered by element in the order of the structure's list, and are given only where an element's atoms differ by 0.05 e or more.", "A Bader charge is not an oxidation state: in a salt it's usually smaller, and in an alloy it also counts how the atoms share the space.", "Our own script averages the atoms' charges, and gives any maximum of the density on a bond between two like atoms of a non-metal or metalloid to those atoms.", "The remaining notes are on the crystal's structure and ground state.", "In a crystal of molecules, the gap in r²SCAN+rVV10 was typically 35 to 45% narrower than by G₀W₀ in our tests."], "values": {"mean_charges_e": {"C": 0.18, "H": 0.07, "O": -1.17, "Cl": -0.27}, "charges_of_unlike_sites_e": {"C1": 0.55, "C2": -0.02, "C3": -0.03, "C4": 0.01, "C5": -0.02, "C6": -0.01, "C7": -0.01, "C8": -0.01, "C9": -0.03, "C10": 0.03, "C11": 0.01, "C12": 0.45, "C13": 0.47, "C14": -0.03, "C15": 0.52, "C16": 1.01, "H1": 0.07, "H2": 0.06, "H3": 0.07, "H4": 0.03, "H5": 0.08, "H6": 0.08, "H7": 0.08, "H8": 0.07, "H9": 0.07, "H10": 0.06, "H11": 0.09, "H12": 0.07, "H13": 0.08, "O1": -1.16, "O2": -1.21, "O3": -1.15}, "mean_basin_volumes_Å3": {"C": 9.7, "H": 6.4, "O": 15.2, "Cl": 31.2}}, "structure": {"cell": {"a": 4.834, "b": 11.798, "c": 11.91, "alpha": 108.39, "beta": 95.71, "gamma": 91.3}, "sites": [["C", "2i", 0.0054, 0.4226, 0.3207], ["C", "2i", 0.0033, 0.7026, 0.7092], ["C", "2i", 0.0408, 0.9082, 0.1023], ["C", "2i", 0.0469, 0.9164, 0.3387], ["C", "2i", 0.1385, 0.1626, 0.7493], ["C", "2i", 0.1443, 0.1669, 0.8678], ["C", "2i", 0.1903, 0.5246, 0.7365], ["C", "2i", 0.2006, 0.7737, 0.7958], ["C", "2i", 0.2055, 0.3723, 0.0159], ["C", "2i", 0.2236, 0.9929, 0.307], ["C", "2i", 0.2247, 0.9891, 0.1894], ["C", "2i", 0.2396, 0.6084, 0.4336], ["C", "2i", 0.34, 0.2555, 0.9612], ["C", "2i", 0.3901, 0.5964, 0.8261], ["C", "2i", 0.392, 0.7214, 0.8572], ["C", "2i", 0.3981, 0.4586, 0.1143], ["H", "2i", 0.0393, 0.9044, 0.0102], ["H", "2i", 0.019, 0.3543, 0.0544], ["H", "2i", 0.0502, 0.9199, 0.4307], ["H", "2i", 0.0506, 0.6496, 0.4671], ["H", "2i", 0.1522, 0.2573, 0.336], ["H", "2i", 0.1367, 0.4129, 0.9482], ["H", "2i", 0.1941, 0.4286, 0.7164], ["H", "2i", 0.2019, 0.8702, 0.8196], ["H", "2i", 0.2836, 0.2206, 0.7255], ["H", "2i", 0.2829, 0.6323, 0.3552], ["H", "2i", 0.3626, 0.0494, 0.1658], ["H", "2i", 0.4133, 0.6378, 0.5034], ["H", "2i", 0.5261, 0.2735, 0.9226], ["O", "2i", 0.2122, 0.4819, 0.4058], ["O", "2i", 0.3728, 0.5669, 0.1445], ["O", "2i", 0.4296, 0.204, 0.0532], ["Cl", "2i", 0.4423, 0.0991, 0.4173]], "relaxed_in": "r²SCAN+rVV10", "starting_structure": "a measured one from the Crystallography Open Database"}, "ground_state": {"method": "r²SCAN+rVV10", "program": "our DFT code", "energy_above_hull_meV_per_atom": 232, "magnetic_order": "none"}, "notes_on_the_results": {"notes": ["The remaining notes are on the crystal's structure and ground state.", "Its volume ends 8% smaller than in the measured structure from which it began. The calculation leaves out thermal and zero-point expansion."]}, "run_times": {"this_property": ["Our DFT code, r²SCAN+rVV10 single point with Bader charges (66 atoms, 72 k-points): 74 s on 16 vCPUs (Intel Xeon)."]}}